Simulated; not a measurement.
{"formula": "BaCaNi", "space_group": "C2/m", "property": "one free layer's structure and bands, and the energy to peel it off the crystal", "method": {"name": "r²SCAN+rVV10", "program": "dft", "known_error": "Layers with moments or a Hubbard U are all but untested against measurement, and in our tests of r²SCAN+rVV10 on others its exfoliation energies lay within the wide scatter of measurements for three crystals and 35% under the one measurement for a fourth, and of gapless layers only graphene has been compared, whose work function it put 0.3 eV too low."}, "notes": ["Energies are for each Å² that the layer has in the crystal.", "The layer's values leave out spin–orbit coupling.", "r²SCAN can give a metal moments that the real one lacks, so the layer's may be false, and so may the bands that it has with them.", "The layer was relaxed with about 14 Å of vacuum between its images, keeping its symmetry, and wasn't tested for distortions or unstable vibrations.", "The space group and the ground state are the bulk crystal's, as are the sizes of the errors in the later notes, though their warnings about the method hold for the layer too."], "caution": "Some of these results are doubtful; see the notes after them.", "structure": {"free_layer": {"layer_group_in_its_standard_setting": "p2_1/m11", "cell": {"a": 4.289, "b": 5.771, "gamma": 90.0}, "columns": ["element", "x", "y", "height_Å"], "atoms": [["Ba", 0.25, 0.8843, -2.607], ["Ba", 0.75, 0.1157, 2.607], ["Ca", 0.75, 0.3686, -1.093], ["Ca", 0.25, 0.6314, 1.093], ["Ni", 0.75, 0.9036, -0.226], ["Ni", 0.25, 0.0964, 0.226]], "relaxed_in": "r²SCAN+rVV10"}, "bulk_crystal": {"cell": {"a": 16.185, "b": 4.118, "c": 6.287, "beta": 100.5}, "sites": [["Ba", "4i", 0.0886, 0, 0.2917], ["Ca", "4i", 0.3236, 0, 0.185], ["Ni", "4i", 0.2603, 0, 0.592]], "relaxed_in": "r²SCAN+rVV10", "starting_structure": "a calculated one from the Alexandria database"}}, "values": {"exfoliation_energy_meV_per_Å2": null, "layer_band_gap_eV": null, "layer_spacing_in_the_crystal_Å": 7.96, "shortest_contact_between_layers_Å": 4.22}, "ground_state": {"method": "r²SCAN+rVV10", "program": "dft", "energy_above_hull_meV_per_atom": 59, "magnetic_order": "none"}, "notes_on_the_results": {"notes": ["Those differ slightly, which adds to the error of any difference between the runs, and can by itself fail a check.", "The state of the free layer is in doubt, since its cell was still changing at our limit on its steps. So the relaxed layer's figures are unreliable, and none is given as a value. Its structure is given as its runs left it.", "Unlike the crystal, the free layer has moments, from a start with parallel spins, which alone was tried.", "The shortest contact between the crystal's layers is Ba–Ba, which may be partly a chemical bond, unlike those in the van der Waals crystals of our tests.", "The remaining notes are on the crystal's structure and ground state.", "No moments are counted, by the atomic spheres and the net moment, but the run that gives the ground state's energy is spin-polarised, which the real crystal may not be. Its spin density's absolute value adds up to 0.23 μB per atom. Other results here may be for a state without spin."]}, "run_times": {"this_property": ["r²SCAN+rVV10 single point, 6 runs (6 atoms, 1,134 k-points): 20 to 34 s each on 16 vCPUs (AMD EPYC), summing to 3.0 min.", "r²SCAN+rVV10 single point (6 atoms, 126 k-points, cell with vacuum): 40 s on 4 vCPUs (AMD EPYC).", "r²SCAN+rVV10 single point, 3 runs (6 atoms, spin-polarised, cell with vacuum): from 80 s (126 k-points) to 1.8 min (130 k-points) on 16 vCPUs (AMD EPYC), summing to 4.5 min.", "r²SCAN+rVV10 relaxation in a fixed cell, 11 runs (6 atoms, 126 k-points, spin-polarised, cell with vacuum): from 2.0 min (2 steps) to 6.1 min (4 steps) on 16 vCPUs (AMD EPYC), summing to 47 min.", "r²SCAN+rVV10 single point with band energies (6 atoms, 130 k-points, bands at 140 k-points, spin-polarised, cell with vacuum): 3.2 min on 16 vCPUs (Intel Xeon).", "Together these used 15 vCPU-hours."]}}